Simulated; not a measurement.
{"formula": "Cu3Se2", "space_group": "R3m", "property": "relaxed structure and formation energy", "method": {"name": "r²SCAN", "program": "dft", "known_error": "On compounds other than oxides and halides in our tests, it missed measured formation enthalpies by 0.06 eV per atom and volumes by 1.6% on average. Its competing phases and elements may have used any of our builds. Put on one zero, their energies agreed within 0.13 meV per atom in nine of ten, but about one magnetic run in fifty ended in another state."}, "notes": ["A learned potential took the relaxation's first steps, and DFT finished it. No distortion of lower symmetry was looked for, except any that an order of spins or orbitals brings, so the crystal may be unstable against one.", "The hull is built from a list of measured and predicted phases of these elements, in the same method. Most of those were relaxed by a learned potential and then loosely by DFT, which in a few left the potential's cell as it was.", "In our tests the cohesive energies of 22 transition metals missed by 0.4 eV per atom on average, and a compound carries its elements' errors in proportion.", "The states at the Fermi level are averaged over about 0.1 eV.", "A label such as Cu1 counts that element's sites, in the structure's order.", "The formation energy is relative to fcc Cu and trigonal Se."], "structure": {"cell": {"a": 3.965, "c": 19.71}, "sites": [["Cu", "3a", 0, 0, 0], ["Cu", "3a", 0, 0, 0.2419], ["Cu", "3a", 0, 0, 0.4925], ["Se", "3a", 0, 0, 0.1199], ["Se", "3a", 0, 0, 0.6229]], "relaxed_in": "r²SCAN", "before_relaxation": {"source": "a calculated one from the Alexandria database", "space_group": "R3m", "cell": {"a": 4.004, "c": 19.875}, "sites": [["Cu", "3a", 0, 0, 0], ["Cu", "3a", 0, 0, 0.2424], ["Cu", "3a", 0, 0, 0.4937], ["Se", "3a", 0, 0, 0.1202], ["Se", "3a", 0, 0, 0.6237]]}}, "values": {"formation_energy_eV_per_atom": -0.141, "energy_above_hull_meV_per_atom": 50, "cohesive_energy_eV_per_atom": 3.49, "band_gap_eV": 0.0, "states_at_fermi_level_per_eV_per_atom": 0.55, "unenhanced_sommerfeld_coefficient_mJ_per_K2_per_mol_of_atoms": 1.3, "density_g_per_cm3": 6.47, "volume_Å3_per_atom": 17.89, "magnetic_order": "none", "dimensions_of_bonding": 3, "is_polar": true, "nearest_neighbours_Å": {"Cu–Se": 2.36}, "neighbours": {"Cu1": "4 Se (1 at 2.36 and 3 at 2.45 Å) and 3 Cu at 2.91 Å [CuSe₄ tetrahedron]", "Cu2": "4 Se (1 at 2.40 and 3 at 2.47 Å) and 6 Cu (3 at 2.81 and 3 at 2.91 Å) [CuSe₄ tetrahedron]", "Cu3": "4 Se (3 at 2.42 and 1 at 2.57 Å) and 3 Cu at 2.81 Å [CuSe₄ tetrahedron]", "Se1": "5 Cu (1 at 2.36, 1 at 2.40 and 3 at 2.42 Å)", "Se2": "7 Cu (3 at 2.45, 3 at 2.47 and 1 at 2.57 Å)"}, "lowest_mixture_of_other_formulas": [{"formula": "CuSe", "space_group": "P-3m1", "share_of_atoms": 0.8, "formation_energy_eV_per_atom": -0.203, "structure_is_from": "our own calculations"}, {"formula": "Cu", "share_of_atoms": 0.2}], "energy_above_that_mixture_meV_per_atom": 22}, "measured": ["Measured on Cu3Se2 (umangite, tetragonal, P-421m): density 6.604 g/cm³ (298 K, natural mineral).", "Measured on Cu3Se2 (umangite, P-421m): density 6.604 g/cm³ (X-ray density).", "Measured on Cu3Se2 (P-421m): formation enthalpy -94.6 kJ/mol (powder, 298.15 K, EMF).", "Measured on Cu3Se2 (P-421m): formation enthalpy -94.6 kJ/mol, or -0.1961 eV/atom (powder, 298.15 K, EMF).", "Measured on Cu3Se2 (P-421m): formation enthalpy -96.8 kJ/mol, or -0.20065 eV/atom (298 K).", "Measured on Cu3Se2 (P-421m): volume 17.54 Å³/atom (diffraction)."], "notes_on_the_results": {"notes": ["Through its 4 Se, Cu1 shares edges with 3 Cu, and corners with 16 Cu (Cu–Se–Cu 108 to 180°). Through its 4 Se, Cu2 shares edges with 6 Cu, and corners with 10 Cu (Cu–Se–Cu 106 to 180°). Through its 4 Se, Cu3 shares edges with 3 Cu, and corners with 12 Cu (Cu–Se–Cu 109 to 111°).", "The crystal lies 50 meV per atom above another structure of this formula, a measured one (COD 9009856) in space group P-42_1m. That structure has a formation energy of −0.191 eV per atom and 17.3 Å³ per atom, and is listed with 10 atoms in its primitive cell. On its own mesh of k-points, that structure's gap is zero in r²SCAN (a full calculation may find another magnetic order, and a gap that differs by about 1 eV).", "No lower state came from starting with parallel spins."]}, "run_times": {"relaxation_and_ground_state": ["The learned potential PET-MAD, first guess at the structure, which DFT may not use (5 atoms): 10 s on 4 vCPUs (AMD EPYC).", "r²SCAN single point, 5 runs (5 atoms): from 13 s (392 k-points, light settings) to 33 s (1,323 k-points) on 4 vCPUs (Intel Xeon), summing to 2.0 min.", "r²SCAN relaxation (5 atoms, 500 k-points, 5 steps): 31 s on 4 vCPUs (Intel Xeon).", "r²SCAN single point with band energies (5 atoms, 500 k-points, bands at 266 k-points): 45 s on 4 vCPUs (Intel Xeon).", "Together these used 14 vCPU-minutes."]}}